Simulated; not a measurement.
{"material": "amorphous SiO₂/largely crystalline HfO₂ with an oxide layer of Ho, at 10.9×10¹⁴ cations/cm²", "family": "thinner and thicker dipole layers between amorphous silica and largely crystalline hafnia", "design": {"dopant": "Ho", "codopant": null, "share": 50, "cations": 12}, "added_cations_1e14_per_cm2": {"Ho": 10.88}, "method": "Learned potentials made this structure. NEP89 quenched the two films, and PET-MAD relaxed them, and then, with every mass set to 25 u, melted the middle of the stack at 5000 K, held it at 3200 K for 4.5 ps, cooled it to 1400 K in 9 ps and then to 100 K, and relaxed it. r²SCAN in our DFT code at 500 eV (PAW, Γ point, dipole correction) then relaxed it for up to 12 steps, towards 0.12 eV/Å. Atoms tagged 0 stayed where the potentials put them, and those tagged 2 moved as one body. The undoped stacks' and crystalline oxides' values were calculated beforehand in our DFT code, with the same PAW files. A threshold shift is the vacuum step of a blank, which is the same stack with a layer of HfO₂, less this stack's. The learned potential is poor for open 4f shells, so it melted Y in place of Ho, and only the DFT relaxation tells the two apart. There Ho is trivalent, with its 4f electrons held in the core, so their levels are left out of the gap. The blank's layer has as many cations as this one. What HSE06 adds to the blank is taken from a blank with eight. No cell was tested for whether bonds still join the silica to the hafnia.", "check_against_measurements": "At this dose the method failed its check. With La, Al and Y, mean shifts from the blank were 0.37 V off, where predicting no shift gives 0.29, though the three came out in the measured order. From the stack with no layer, which wasn't the check's zero, they were 0.20 V off. The measured values were interpolated or scaled from other doses, and the other elements and quantities are unchecked at this one. No measured shift was compared for Ho.", "limits": "There is no silicon channel, gate metal or fixed charge, and the layer was put at the interface by hand. The potentials have no explicit long-range electrostatics. PET-MAD's energies favour large dipoles more than r²SCAN's do, so it probably exaggerates differences between layers. The slab's free faces can set its gap. The melt's height is fixed by an assumed volume for each oxide, which the added thickness mostly repeats.", "note": "This is one small glass. Its step scatters from glass to glass by 0.6 to 1.2 V, depending on the layer, so only the mean of many is a prediction. A state's shares are as our DFT code divides it among the atoms, and another division would give other shares.", "caution": "Some of these results are doubtful; see the notes after them.", "zero_of_the_shifts": "The blank only adds HfO₂ to HfO₂, which should shift nothing, yet its vacuum step lies 0.41 ± 0.05 V from that of the stack with no layer, for an unknown cause. So the zero of these shifts is unsure by about that much, and those from the blank were mostly more negative than the measured ones.", "threshold_shift_of_all_cells_V": {"mean": -0.715, "standard_error": 0.075, "cells": 128, "mean_from_the_stack_with_no_layer": -0.305}, "r2SCAN": {"vacuum_step_hafnia_less_silica_eV": -0.325, "slab_gap_eV": 3.938, "highest_filled_state_shares": {"O": 0.95, "Si": 0.0, "Hf": 0.05, "Ho": 0.0}, "lowest_empty_state_shares": {"O": 0.66, "Si": 0.16, "Hf": 0.03, "Ho": 0.15}, "threshold_shift_V": -1.622, "largest_force_left_eV_per_angstrom": 0.284, "dopants": {"Ho": {"effective_coordination_number": 5.38, "oxygen_bond_angstrom": 2.266, "share_of_its_oxygens_on_Si": 0.34, "share_of_its_oxygens_on_Hf": 0.63}}, "Si_O_Si_bridges": 41, "oxygens_on_one_Si": 14, "O_O_bonds": 0}, "structure_from_the_learned_potentials": {"cell_angstrom": [10.5, 10.5, 31.0], "elements": "O O O O O Si O Si O O O O Si O Si O Si O Si O O O O Si O Si Si Si O Si O O O Si O Si Si O Si Si O O Si O O Si O Si O O O O O O O Si Si O O O O Si O O O O O O Si O O Si O O O O Hf O Hf Hf Hf Hf O O O O O O O Hf O O O O O O Hf O Hf Hf O O O O O O Hf O O O O Hf O Hf O O O Hf O Hf O O O O Hf O O O O O Hf Hf Hf O O Hf Hf O O Hf O Hf Hf Hf O O O Ho Ho Ho Ho Ho O Ho Ho Ho Ho O O O O O O O O O Ho O O O Ho O Ho O", "tags": "111010001010100110011111111010010001111111010010001100111010000001000010112111222221212221211121221211112122112121212222221122122212111112112112111111111111111111111111111111", "positions_angstrom": [[4.639, 1.214, 10.918], [2.655, 7.747, 10.219], [6.699, 7.879, 12.087], [7.817, 4.798, 8.26], [2.212, 2.146, 11.958], [1.522, 1.25, 6.509], [5.402, 3.393, 8.003], [4.64, 0.647, 6.64], [4.156, 4.909, 16.632], [2.52, 8.545, 5.689], [4.415, 4.66, 10.007], [1.077, 5.396, 6.99], [4.676, 0.064, 9.707], [9.558, 6.74, 8.221], [8.636, 4.002, 7.104], [9.659, 0.903, 9.682], [3.019, 7.65, 11.814], [3.071, 0.876, 6.395], [10.462, 2.067, 8.863], [3.715, 8.824, 12.616], [1.526, 7.402, 12.492], [7.549, 7.0, 9.792], [4.189, 1.284, 13.578], [9.388, 5.074, 12.026], [8.971, 0.883, 12.283], [0.046, 8.071, 12.475], [4.085, 6.159, 15.563], [1.106, 8.886, 6.407], [8.099, 4.518, 12.801], [4.436, 5.568, 6.008], [0.708, 10.421, 5.946], [0.573, 2.991, 10.052], [4.964, 9.688, 6.007], [10.241, 6.297, 6.802], [1.336, 2.779, 5.904], [9.467, 5.761, 16.463], [3.78, 4.818, 11.457], [7.997, 9.594, 10.444], [3.858, 1.962, 12.164], [9.245, 10.465, 10.984], [2.184, 4.666, 11.276], [9.361, 5.084, 10.417], [2.011, 4.146, 6.536], [10.318, 9.193, 11.327], [1.316, 8.785, 8.033], [4.153, 4.334, 8.488], [4.364, 3.553, 12.31], [5.995, 3.208, 6.479], [0.04, 7.7, 6.024], [4.352, 5.691, 7.629], [9.567, 6.666, 12.497], [10.423, 6.603, 15.432], [7.597, 3.036, 6.373], [9.241, 5.176, 6.134], [3.089, 10.184, 9.602], [1.268, 3.353, 11.419], [6.944, 8.372, 10.572], [9.753, 3.099, 7.845], [4.345, 7.736, 16.004], [5.626, 4.54, 5.614], [3.855, 8.33, 7.928], [4.02, 8.399, 6.298], [4.667, 7.1, 5.562], [5.421, 1.825, 5.875], [1.115, 1.322, 8.054], [5.583, 9.228, 10.041], [2.792, 3.655, 7.889], [5.012, 0.698, 8.225], [2.661, 8.774, 8.95], [3.067, 4.83, 5.494], [3.962, 6.297, 12.053], [8.626, 5.834, 9.19], [3.004, 10.16, 15.553], [5.441, 8.078, 21.299], [2.235, 2.005, 25.505], [9.578, 3.036, 21.064], [5.82, 6.699, 19.832], [6.32, 6.333, 17.714], [7.485, 8.403, 25.078], [2.233, 5.816, 23.982], [0.484, 8.404, 25.08], [0.485, 3.152, 25.08], [7.485, 6.93, 23.69], [7.489, 5.092, 19.706], [0.484, 9.654, 23.495], [3.889, 0.04, 19.711], [0.485, 1.681, 23.69], [5.736, 7.258, 25.504], [0.485, 4.404, 23.497], [6.457, 3.383, 20.14], [9.232, 9.697, 25.451], [2.056, 3.237, 20.88], [0.054, 9.963, 16.537], [0.387, 5.378, 19.669], [9.234, 2.005, 25.503], [8.681, 10.105, 19.205], [3.985, 8.403, 25.081], [7.484, 1.68, 23.689], [6.189, 4.587, 16.572], [5.734, 5.816, 23.982], [7.983, 5.465, 15.791], [2.32, 0.435, 21.828], [2.607, 1.531, 17.811], [5.672, 5.094, 21.448], [2.234, 7.256, 25.506], [9.437, 5.816, 21.842], [5.733, 0.567, 23.979], [9.234, 7.256, 25.505], [7.644, 7.731, 20.022], [3.875, 5.848, 19.746], [3.982, 4.402, 23.499], [0.432, 4.372, 21.43], [7.484, 9.654, 23.494], [2.687, 1.602, 19.852], [3.982, 9.653, 23.496], [5.54, 10.32, 16.726], [2.232, 9.698, 25.454], [2.234, 0.568, 23.98], [0.485, 6.931, 23.691], [9.234, 0.568, 23.978], [5.734, 2.007, 25.504], [5.734, 4.448, 25.456], [2.612, 6.227, 14.907], [2.144, 5.664, 21.862], [7.484, 3.152, 25.08], [3.984, 1.68, 23.691], [8.089, 9.103, 16.939], [3.984, 6.929, 23.694], [7.482, 4.403, 23.497], [2.231, 4.447, 25.457], [4.087, 9.51, 21.451], [9.235, 5.817, 23.981], [9.043, 6.311, 19.963], [8.817, 1.425, 15.415], [9.38, 6.736, 17.81], [0.716, 9.671, 21.334], [3.736, 4.526, 21.3], [9.234, 4.446, 25.453], [2.34, 8.438, 21.078], [9.776, 8.901, 18.084], [5.735, 9.698, 25.453], [9.335, 1.439, 19.973], [6.267, 8.215, 16.961], [3.984, 3.152, 25.081], [10.261, 4.314, 16.463], [6.316, 3.256, 18.125], [10.336, 8.804, 13.897], [3.562, 9.658, 17.721], [8.564, 9.74, 14.831], [3.598, 1.832, 15.692], [1.06, 4.736, 14.722], [0.209, 1.813, 16.599], [9.203, 2.07, 18.086], [7.215, 1.393, 17.187], [7.345, 9.663, 21.153], [1.505, 8.398, 15.475], [7.122, 6.481, 13.653], [9.361, 0.126, 21.753], [5.415, 5.676, 14.709], [5.624, 0.263, 21.903], [0.145, 4.044, 12.507], [5.097, 8.33, 18.646], [0.789, 0.58, 19.784], [6.782, 8.22, 14.911], [7.301, 1.616, 20.178], [10.425, 8.176, 20.007], [4.98, 9.617, 14.175], [4.488, 2.877, 20.281], [1.745, 8.212, 17.727], [1.75, 2.762, 15.223], [1.932, 6.919, 19.577], [6.291, 2.783, 15.561], [7.648, 2.14, 13.694], [6.815, 0.252, 13.949]]}, "structure_after_r2SCAN": {"cell_angstrom": [10.5, 10.5, 31.0], "elements": "O O O O O Si O Si O O O O Si O Si O Si O Si O O O O Si O Si Si Si O Si O O O Si O Si Si O Si Si O O Si O O Si O Si O O O O O O O Si Si O O O O Si O O O O O O Si O O Si O O O O Hf O Hf Hf Hf Hf O O O O O O O Hf O O O O O O Hf O Hf Hf O O O O O O Hf O O O O Hf O Hf O O O Hf O Hf O O O O Hf O O O O O Hf Hf Hf O O Hf Hf O O Hf O Hf Hf Hf O O O Ho Ho Ho Ho Ho O Ho Ho Ho Ho O O O O O O O O O Ho O O O Ho O Ho O", "tags": "111010001010100110011111111010010001111111010010001100111010000001000010112111222221212221211121221211112122112121212222221122122212111112112112111111111111111111111111111111", "positions_angstrom": [[4.699, 1.255, 10.795], [2.694, 7.747, 10.208], [6.591, 7.989, 12.026], [7.817, 4.798, 8.26], [2.283, 2.058, 11.84], [1.522, 1.25, 6.509], [5.402, 3.393, 8.003], [4.64, 0.647, 6.64], [4.391, 5.146, 16.498], [2.52, 8.545, 5.689], [4.276, 4.625, 10.014], [1.077, 5.396, 6.99], [4.671, 0.058, 9.671], [9.558, 6.74, 8.221], [8.636, 4.002, 7.104], [9.676, 0.901, 9.68], [2.966, 7.573, 11.81], [3.071, 0.876, 6.395], [10.462, 2.067, 8.863], [3.398, 8.759, 12.789], [1.456, 7.09, 12.315], [7.547, 6.973, 9.813], [4.345, 1.212, 13.392], [9.336, 4.946, 11.936], [9.213, 0.552, 12.312], [0.043, 7.91, 12.281], [4.334, 6.355, 15.398], [1.106, 8.886, 6.407], [7.989, 4.447, 12.62], [4.436, 5.568, 6.008], [0.708, 10.421, 5.946], [0.659, 3.006, 10.005], [4.964, 9.688, 6.007], [10.241, 6.297, 6.802], [1.336, 2.779, 5.904], [9.733, 5.819, 16.0], [3.81, 4.793, 11.52], [7.998, 9.583, 10.336], [3.928, 1.941, 12.062], [9.333, 10.313, 10.899], [2.2, 4.593, 11.604], [9.394, 5.008, 10.331], [2.011, 4.146, 6.536], [10.333, 8.934, 11.029], [1.316, 8.785, 8.033], [4.153, 4.334, 8.488], [4.465, 3.518, 12.282], [5.995, 3.208, 6.479], [0.04, 7.7, 6.024], [4.352, 5.691, 7.629], [9.484, 6.567, 12.366], [10.659, 6.646, 14.955], [7.597, 3.036, 6.373], [9.241, 5.176, 6.134], [3.081, 10.188, 9.595], [1.278, 3.265, 11.434], [6.922, 8.391, 10.512], [9.753, 3.099, 7.845], [4.698, 7.916, 15.788], [5.626, 4.54, 5.614], [3.855, 8.33, 7.928], [4.02, 8.399, 6.298], [4.667, 7.1, 5.562], [5.421, 1.825, 5.875], [1.115, 1.322, 8.054], [5.561, 9.22, 9.972], [2.792, 3.655, 7.889], [5.012, 0.698, 8.225], [2.661, 8.774, 8.95], [3.067, 4.83, 5.494], [4.013, 6.302, 12.003], [8.626, 5.834, 9.19], [3.39, 10.263, 15.295], [5.962, 8.174, 20.965], [2.622, 2.073, 24.978], [9.825, 3.21, 20.552], [6.194, 6.793, 19.499], [6.648, 6.435, 17.399], [7.871, 8.471, 24.551], [2.62, 5.884, 23.456], [0.871, 8.472, 24.554], [0.871, 3.22, 24.553], [7.871, 6.998, 23.163], [7.854, 5.264, 19.394], [0.87, 9.722, 22.969], [4.379, 0.178, 19.28], [0.872, 1.749, 23.164], [6.122, 7.326, 24.977], [0.872, 4.472, 22.971], [6.966, 3.507, 19.888], [9.619, 9.765, 24.925], [2.42, 3.342, 20.393], [0.381, 10.231, 15.986], [0.77, 5.506, 19.161], [9.62, 2.073, 24.977], [9.031, 10.34, 18.541], [4.372, 8.471, 24.555], [7.87, 1.748, 23.163], [6.396, 4.712, 16.361], [6.12, 5.884, 23.455], [8.194, 5.487, 15.449], [2.735, 0.493, 21.328], [3.108, 1.631, 17.461], [6.028, 5.263, 21.099], [2.62, 7.324, 24.98], [9.846, 5.955, 21.328], [6.12, 0.635, 23.453], [9.621, 7.324, 24.979], [8.011, 7.93, 19.404], [4.261, 5.942, 19.322], [4.369, 4.47, 22.972], [0.789, 4.49, 20.905], [7.87, 9.722, 22.968], [3.153, 1.699, 19.458], [4.369, 9.721, 22.97], [6.017, 10.352, 16.588], [2.618, 9.766, 24.928], [2.62, 0.636, 23.454], [0.871, 6.999, 23.164], [9.621, 0.636, 23.452], [6.121, 2.075, 24.978], [6.12, 4.516, 24.93], [2.874, 6.475, 14.734], [2.491, 5.768, 21.339], [7.871, 3.22, 24.554], [4.371, 1.748, 23.165], [8.571, 9.001, 16.429], [4.37, 6.997, 23.167], [7.868, 4.471, 22.97], [2.618, 4.515, 24.93], [4.541, 9.546, 20.938], [9.621, 5.885, 23.455], [9.43, 6.498, 19.456], [8.796, 1.603, 15.186], [9.743, 6.755, 17.354], [1.137, 9.728, 20.827], [4.107, 4.623, 20.833], [9.62, 4.514, 24.927], [2.764, 8.54, 20.463], [10.217, 9.055, 17.532], [6.121, 9.766, 24.927], [9.825, 1.554, 19.525], [6.667, 8.369, 16.713], [4.371, 3.22, 24.555], [10.51, 4.364, 15.918], [6.779, 3.416, 17.868], [10.466, 8.815, 13.596], [3.904, 9.735, 17.373], [8.746, 9.978, 14.372], [3.906, 2.007, 15.443], [1.415, 4.958, 14.294], [0.335, 2.074, 15.988], [9.668, 2.293, 17.702], [7.599, 1.421, 17.234], [7.753, 9.79, 20.645], [1.841, 8.659, 14.974], [7.283, 6.568, 13.493], [9.759, 0.203, 21.211], [5.586, 5.783, 14.486], [6.033, 0.362, 21.379], [0.058, 3.902, 12.43], [5.349, 8.382, 18.383], [1.213, 0.657, 19.32], [7.01, 8.342, 14.641], [7.72, 1.667, 19.62], [10.775, 8.311, 19.506], [5.167, 9.59, 13.949], [4.976, 2.985, 19.937], [1.967, 8.391, 17.241], [2.102, 2.978, 14.846], [2.332, 6.991, 19.036], [6.138, 2.879, 15.343], [7.393, 2.328, 13.689], [6.866, 0.353, 13.623]]}, "notes_on_the_results": {"known_limit": "Where our DFT code holds a lanthanide's 4f shell in the core, it uses pslibrary's PAW files with an added f projector. That projector was set by agreement with VASP, so a repeat in VASP isn't wholly independent. "}, "run_times": ["melt and quench of 2 cells with the learned potential PET-MAD, 64 runs (174 atoms): 2,765 to 5,926 s each on 4 vCPUs (AMD EPYC, Intel Xeon).", "r²SCAN relaxation in our DFT code, 128 runs (174 atoms): 174 to 1,104 s each on 16 vCPUs (AMD EPYC, Intel Xeon).", "HSE06 single point in our DFT code, 4 runs (174 atoms): 585 to 1,023 s each on 16 vCPUs (AMD EPYC, Intel Xeon)."]}